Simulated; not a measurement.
{"formula": "Hf4MnSb2", "space_group": "I4/mcm", "property": "orbital make-up of the electronic states", "method": {"name": "r²SCAN, with Löwdin's projections of the states", "program": "our DFT code", "known_error": "In our tests on 61 crystals, our DFT code and VASP agreed within 0.05 eV on a centre and 1 point on a share nine times in ten, but another choice of orbitals often changes a share by 10 to 60% of itself, and typically moves a centre by 0.1 eV, or by 0.3 for an early metal's d and 0.7 for a metal's p."}, "notes": ["Our DFT code projects the states on free atoms' orbitals, made orthogonal by Löwdin's method, and our own script averages over energy, so counts and shares are approximate.", "A shell's centre is the mean energy of the middle 80% of its filled states, over all its element's atoms, and its marks are the means around their 10% and 90% points. Its count includes its share of the bonds, so a formally empty shell has one too.", "Energies are from the Fermi level, and states are counted down to −12 eV, or −17 for Hf 5d, Sb 5s and Sb 5p. A shell may have gaps between its marks, so its centre is a mean and needn't be a level. Weight in a distant band can pull a mark far out, and the centre too.", "Densities of states are of both spins, and are converged to about 5%, except beside narrow peaks and in dips. Those at the Fermi level are averaged over about 0.1 eV, so beside a steep edge they take in its tail.", "The rest of the states lies in shells that aren't named, such as most elements' outer s, or in no orbital, as between the atoms. Most metals' empty p shells aren't projected on, so their neighbours' counts and shares take in part of that weight.", "These states are calculated without spin–orbit coupling, which would split Hf 5d and Sb 5p.", "The remaining notes are on the crystal's structure and ground state.", "r²SCAN can give a metal moments that are too large, or that the real one lacks, and can choose the wrong order."], "structure": {"cell": {"a": 10.852, "c": 5.266}, "sites": [["Hf", "16k", 0.0813, 0.1998, 0], ["Mn", "4a", 0, 0, 0.25], ["Sb", "8h", 0.145, 0.645, 0]], "relaxed_in": "r²SCAN", "starting_structure": "a calculated one, made by putting other elements into a structure from the Materials Project or the Crystallography Open Database and relaxing it with the learned potential PET-OMat"}, "values": {"filled_shells": {"Hf 5d": {"electrons_per_atom": 3.1, "centre_eV": -2.12, "lower_mark_eV": -5.3, "upper_mark_eV": -0.4}, "Mn 3d": {"electrons_per_atom": 5.7, "centre_eV": -2.26, "lower_mark_eV": -3.5, "upper_mark_eV": -1.0}, "Sb 5s": {"electrons_per_atom": 1.5, "centre_eV": -9.81, "lower_mark_eV": -10.6, "upper_mark_eV": -6.2}, "Sb 5p": {"electrons_per_atom": 3.7, "centre_eV": -3.05, "lower_mark_eV": -5.2, "upper_mark_eV": -1.1}}, "states_at_the_fermi_level_per_eV_per_atom": 0.54, "mean_states_per_eV_per_atom_in_ranges_from_the_fermi_level": {"−1.5 to 0 eV": 0.81, "−0.3 to 0 eV": 0.5, "0 to 0.3 eV": 0.39, "0 to 1.5 eV": 0.77}, "shares_at_the_fermi_level_percent": {"Hf 5d": 75, "Mn 3d": 14, "Sb 5p": 4, "the rest": 7}, "states_at_the_fermi_level_per_eV_per_atom_of_its_element": {"Hf 5d": 0.71, "Mn 3d": 0.53, "Sb 5s": 0.007, "Sb 5p": 0.075}}, "ground_state": {"method": "r²SCAN", "program": "our DFT code", "energy_above_hull_meV_per_atom": 13, "magnetic_order": "antiferromagnetic"}, "notes_on_the_results": {"notes": ["Within 1.5 eV of the Fermi level the density of states, per eV and atom and averaged over about 0.1 eV, is highest (1.27) at +1.20 eV. Within 1.5 eV of the Fermi level it is lowest (0.31) at −0.25 eV."]}, "run_times": {"this_property": ["Our DFT code, r²SCAN single point with density of states (28 atoms, 112 k-points, 468-point k-mesh for the density of states, spin-polarised): 7.7 min on 16 vCPUs (Intel Xeon)."]}}